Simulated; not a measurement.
{"formula": "Mg17CuAl11", "space_group": "Cm", "property": "Bader charges", "method": {"name": "r²SCAN, with Bader's analysis of the density", "program": "our DFT code", "known_error": "In our tests on over 100 crystals, our DFT code's and VASP's mean charges of an element differed by 0.01 e in the median, and by about 0.3 e at most, in perchlorates, where our DFT code's match a calculation with all the electrons."}, "notes": ["Sites are numbered by element in the order of the structure's list, and are given only where an element's atoms differ by 0.05 e or more.", "A Bader charge is not an oxidation state: in a salt it's usually smaller, and in an alloy it also counts how the atoms share the space.", "Our own script averages the atoms' charges, and gives any maximum of the density on a bond between two like atoms of a non-metal or metalloid to those atoms.", "Electrons between the atoms, as in an electride, count as an atom's unless the density has a maximum there."], "structure": {"cell": {"a": 10.402, "b": 14.722, "c": 9.001, "beta": 125.31}, "sites": [["Mg", "2a", 0, 0, 0], ["Mg", "2a", 0.0003, 0, 0.6505], ["Mg", "2a", 0.3163, 0, 0.7077], ["Mg", "2a", 0.3509, 0, 0.343], ["Mg", "2a", 0.6117, 0, 0.2806], ["Mg", "4b", 0.0175, 0.3014, 0.3128], ["Mg", "4b", 0.0439, 0.3588, 0.997], ["Mg", "4b", 0.1993, 0.1988, 0.6809], ["Mg", "4b", 0.3289, 0.3296, 0.0003], ["Mg", "4b", 0.3423, 0.3451, 0.3879], ["Mg", "4b", 0.443, 0.158, 0.5978], ["Cu", "2a", 0.8217, 0, 0.177], ["Al", "2a", 0.6417, 0, 0.8333], ["Al", "4b", 0.0869, 0.0904, 0.3583], ["Al", "4b", 0.1848, 0.1827, 0.184], ["Al", "4b", 0.2252, 0.4083, 0.6313], ["Al", "4b", 0.2767, 0.0903, 0.9965], ["Al", "4b", 0.4976, 0.3176, 0.8112]], "relaxed_in": "r²SCAN", "starting_structure": "a calculated one from the Alexandria database"}, "values": {"mean_charges_e": {"Mg": 1.38, "Cu": -2.55, "Al": -1.9}, "charges_of_unlike_sites_e": {"Mg1": 1.52, "Mg2": 1.4, "Mg3": 1.35, "Mg4": 1.39, "Mg5": 1.34, "Mg6": 1.37, "Mg7": 1.37, "Mg8": 1.36, "Mg9": 1.4, "Mg10": 1.35, "Mg11": 1.36, "Al1": -1.74, "Al2": -1.77, "Al3": -2.01, "Al4": -1.96, "Al5": -1.91, "Al6": -1.91}, "mean_basin_volumes_Å3": {"Mg": 8.2, "Cu": 34.3, "Al": 35.4}}, "ground_state": {"method": "r²SCAN", "program": "our DFT code", "energy_above_hull_meV_per_atom": 13, "magnetic_order": "none"}, "run_times": {"this_property": ["Our DFT code, r²SCAN single point with Bader charges (29 atoms, 180 k-points): 51 s on 16 vCPUs (AMD EPYC)."]}}